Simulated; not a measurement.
{"fragment": "Ni(PF3)3", "formula": "NiP3F9", "face": "NiAl(100)", "about": "Part of a network of reactions for the thermal atomic layer deposition of NiAl on itself. The slab was cut from the crystal at rev-vdW-DF2's lattice (a = 2.881 Å), and is 8.6 Å thick, with its lowest 57% of atoms held and Al outermost. In rev-vdW-DF2 its surface energy is 26% above that of the lowest face that was tried, (110), at chemical potentials midway between those of the film's equilibria with its two neighbouring solids. In rev-vdW-DF2's tests of this slab with Cl, CO and an adatom, a finer k-mesh than the energies' moved an energy of adsorption by up to 0.02 eV (1.4%), a wider cell (where the site was the same) by 0.007 eV (0.4%), and more held layers by 0.03 eV (1.9%), where the percentages are of those energies' mean size.", "method": "Plane-wave PAW DFT. rev-vdW-DF2 made the structures and vibrations, from starts that learned potentials proposed, and r²SCAN+rVV10, optB88-vdW and RPBE are single points on those structures. optB88-vdW is close kin to rev-vdW-DF2, so their agreement shows little, and RPBE has no dispersion, so it binds large fragments too weakly. A star marks what is adsorbed. Each fragment is alone in its cell on a clean face, where a film that grows is crowded and rough. Energies are electronic, with no zero-point energy unless they say so. The slab is Al72Ni54, with its lowest 72 atoms held, in a cell of 1.49 nm² by 27.5 Å, with a dipole correction. Its k-mesh is 2×2 shifted for structures and 3×3 shifted for energies, which are extrapolated from a Gaussian smearing of 0.2 eV. Each energy had a search for lower electronic states. rev-vdW-DF2's also tested for a magnet, and the other methods have spin only where it found one. Free molecules and solids were relaxed in rev-vdW-DF2 too, in cells and meshes of their own, and each method has one cutoff for them and the slab. Atoms count as bonded within 1.22 times the sum of their covalent radii plus 0.1 Å, and hollows of different stacking aren't told apart. Wavenumbers are with the slab held still, so by the reduced mass the stretch of a bond to one of its atoms is too low, by up to about half where that atom is much the lighter.", "search": "The learned potential PET-MAD relaxed 112 starts, which were made by docking it at random sites. It then tried 96 changes to the lowest. Another learned potential relaxed 144 more starts. DFT relaxed 4 of the proposed structures.", "known_errors": ["Against 9 binding energies of H, O and small molecules on Ru, Rh and Ir, derived from measurements, the mean absolute error was 0.33 eV (29% of the mean size) in rev-vdW-DF2, 0.49 (43%) in r²SCAN+rVV10, 0.33 (29%) in optB88-vdW and 0.29 (25%) in RPBE. In rev-vdW-DF2, all of them were too strong. RPBE's error is mostly that of NH₃ and two alkanes, which it binds too weakly or not at all. In rev-vdW-DF2, 7 differences between them of over 0.2 eV (0.61 on average) were 25% off, and 100% had the right sign. So rev-vdW-DF2 missed our pass mark (0.2 eV and 25%, with differences under 50% off and 85% right in sign). Trends between faces are barely tested. No measured case had a halogen, a precursor or a large ligand, or was on Mo or a compound.", "In all 26 whole reactions that were checked against tabulated enthalpies (of metal halides, carbonyls and RuO₄), all four methods put the way from the gaseous precursor to the film too far uphill, by a mean 1.6 to 1.9 eV a molecule (47% to 57% of the mean size). Their spread doesn't show this error, and how it's shared among the steps is unknown.", "A random 75 early fragments were searched again, about three times as hard and from another seed. In rev-vdW-DF2 that found a state over 0.1 eV lower (3% of a mean formation energy) in 6 of them, by at most 0.8 eV. The larger ones among them had had about 50 to 65 starts on PET-MAD, where later ones have 112."], "first_starts_that_became_something_else_on_PET-MAD": {"Ni(PF2)2(PF3)* + 2 F*": 17, "Ni(PF2)(PF3)2* + F*": 9, "Ni(PF2)(PF)(PF3)* + 3 F*": 8, "Ni(PF)2(PF3)* + 4 F*": 6, "others": 47}, "formation_energy_eV": {"reaction": "Ni(solid) + 9 HF(g) + 3 PH3(g) → Ni(PF3)3* + 9 H2(g)", "rev-vdW-DF2": -7.36, "r²SCAN+rVV10": -8.15, "optB88-vdW": -7.89, "RPBE": -4.65, "range": "3.50 eV, 50% of their mean size (0.79 eV without RPBE)", "signs": "agree"}, "in_rev-vdW-DF2": {"bonded": "Ni to 2 Al; F to 1 Al (×2)", "bonds_to_the_slab_Å": {"Ni1–Al(s)": [2.6, 2.62], "F6–Al(s)": [1.99], "F12–Al(s)": [1.99]}, "own_bonds_Å": {"Ni1–P3": 2.09, "F2–P3": 1.59, "P3–F4": 1.58, "P3–F5": 1.58, "Ni1–P7": 2.04, "F6–P7": 1.74, "P7–F8": 1.58, "P7–F9": 1.58, "Ni1–P11": 2.04, "F10–P11": 1.58, "P11–F12": 1.74, "P11–F13": 1.58}, "bader_charge_e": -1.39, "bader_charges_e": {"Ni1": -0.58, "F2": -0.79, "P3": 2.31, "F4": -0.82, "F5": -0.82, "F6": -0.88, "P7": 2.12, "F8": -0.8, "F9": -0.79, "F10": -0.79, "P11": 2.12, "F12": -0.88, "F13": -0.79}, "work_function_eV": {"clean": 4.24, "with_it": 4.26}, "largest_move_of_a_slab_atom_Å": 0.16, "wavenumbers_cm-1": "21 31 32 40 55 65 68 82 88 102 107 109 160 176 195 201 210 229 272 304 304 315 317 331 341 349 364 405 427 489 500 514 786 800 804 812 828 829 849", "structure_Å": "Ni1 0.00 0.00 2.33; F2 1.27 -1.28 4.85; P3 1.31 -1.33 3.27; F4 1.15 -2.89 3.13; F5 2.88 -1.21 3.12; F6 -3.08 -1.14 1.93; P7 -1.89 -0.43 2.99; F8 -2.89 0.70 3.46; F9 -2.20 -1.50 4.11; F10 -0.66 2.88 3.50; P11 0.45 1.88 2.99; F12 1.14 3.08 1.93; F13 1.54 2.19 4.09; Al(s) 0.99 -0.99 0.12; Al(s) -0.92 0.92 0.08; Al(s) -3.01 -1.12 -0.05; Al(s) 1.11 3.00 -0.05"}, "doubts": ["Some of these results are doubtful; see the notes after them."], "notes_on_the_results": {"doubts": ["In DFT 1 of its 4 starts didn't stay whole, and the lowest of those became Ni(PF2)2(PF3)* + 2 F*, so this minimum may be a high and short-lived one, whose energy is no guide to how strongly the face binds it."]}, "run_times": ["a search for a fragment's poses with the learned potential PET-MAD (139 atoms): 1,449 s on 16 vCPUs (AMD EPYC).", "relaxations with a learned potential, and not DFT (139 atoms): 47 s on one shared H100.", "rev-vdW-DF2 relaxation of a slab, 5 runs (126 to 139 atoms): 69 to 705 s each on 16 vCPUs (AMD EPYC, Intel Xeon).", "rev-vdW-DF2 single point on a slab, with a search for lower electronic states, 3 runs (126 to 139 atoms): 41 to 721 s each on 16 vCPUs (AMD EPYC).", "r²SCAN+rVV10 single point on a slab, with a search for lower electronic states, 2 runs (126 to 139 atoms): 311 to 561 s each on 16 vCPUs (Intel Xeon).", "optB88-vdW single point on a slab, with a search for lower electronic states, 2 runs (126 to 139 atoms): 198 to 259 s each on 16 vCPUs (Intel Xeon).", "RPBE single point on a slab, with a search for lower electronic states, 2 runs (126 to 139 atoms): 88 to 196 s each on 16 vCPUs (AMD EPYC, Intel Xeon).", "rev-vdW-DF2 force constants of an adsorbate by finite differences in the DFT code, 3 runs (139 atoms): 486 to 988 s each on 16 vCPUs (AMD EPYC, Intel Xeon)."]}